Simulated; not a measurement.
{"formula": "Ni7Ge2Si", "space_group": "I4/mmm", "property": "band gap", "method": {"name": "HSE06, without phonons or spin–orbit coupling", "program": "dft", "known_error": "In our tests HSE06 closed several narrow gaps, of up to 0.3 eV, and an optical one of 0.75 eV. A zero can also be false where the real crystal has a lower symmetry."}, "structure": {"cell": {"a": 3.629, "c": 18.283}, "sites": [["Ni", "2a", 0, 0, 0], ["Ni", "4d", 0, 0.5, 0.25], ["Ni", "8g", 0, 0.5, 0.0874], ["Ge", "4e", 0, 0, 0.1691], ["Si", "2b", 0, 0, 0.5]], "relaxed_in": "r²SCAN", "starting_structure": "a calculated one from the Alexandria database"}, "values": {"band_gap_eV": 0.0}, "ground_state": {"method": "r²SCAN", "program": "dft", "energy_above_hull_meV_per_atom": 90, "band_gap_eV": 0.0, "magnetic_order": "none"}, "run_times": {"this_property": ["HSE06 single point with band energies (10 atoms, 144 k-points, bands at 10 k-points): 23 s on 16 vCPUs (Intel Xeon)."]}}